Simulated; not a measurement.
{"material": "amorphous Zr₉₀Ti₁₀ oxide", "family": "amorphous high-κ oxides", "design": {"base": "Zr", "second": "Ti", "second_percent": 10, "third": null, "third_percent": 0, "fourth": null, "fourth_percent": 0, "nitrogen": 0}, "nominal_atomic_percent": {"O": 66.67, "Ti": 3.33, "Zr": 30.0}, "method": "One cell of this glass, which learned potentials quenched from the melt and DFT then relaxed. One cell's values scatter about the glass's. Springs kept the hot anions from pairing. So fast a quench leaves more disorder than a real glass has, and the composition may really crystallise or unmix. VASP then calculated the cells in r²SCAN+rVV10 at one k-point, without spin. A cell counts as relaxed if no force is over 0.15 eV/Å. A learned potential proposes how the ions follow a strain or a field, and directions in which it slides are pinned. That can leave one cell's modulus a fifth too high. The moduli are Voigt's averages, an upper bound. Neighbours are counted within 1.32 times the cation's usual distance to its three nearest anions, and their means are over the cations. The mean bond length averages each kind of bond's median. The formation energy is from the elements' crystals and molecules, whose runs had their own cutoff and k-meshes, with no correction. The electrons' responses are plain r²SCAN's. The spectrum is of independent electrons on a finer mesh, with the empty bands raised by HSE06's shift. Tauc's line is fitted where α is 30,000 to 200,000 per cm, and no gap is given where it ends well below the cells' lowest transitions. The index is at 633 nm, from ε∞ in a finite field, with that spectrum's dispersion.", "check_against_measurements": {"summary": "Against measurements on dense films and bulk glasses of oxides and oxynitrides, this method's mean error, and its root-mean-square error in a change, were: density 1% low and 5% (45 cases); Young's modulus 18% low and 21% (29 cases); index 1% high and 3% (34 cases); dielectric constant κ 3% low and 37% (76 cases); Tauc gap 13% low and 23% (31 cases, and 1 with no value). Over amorphous materials of all sorts, they were 1% high and 2% for 50 bond lengths, and 1% high and 13% for 53 coordination numbers. No formation energy or thermal conductivity was compared.", "properties": {"density": {"bar": "met", "least_change_taken_as_resolved": "12%"}, "Young's modulus": {"bar": "missed, with an error in a change of 21% (23% among films), against a bar of 11% and 64% for predicting no change", "least_change_taken_as_resolved": "26%"}, "refractive index": {"bar": "missed, with an error in a change of 4.1% among films, against a bar of 3.5% and 19% for predicting no change", "least_change_taken_as_resolved": "7%"}, "dielectric constant κ": {"bar": "missed, with an error in a change of 37% (45% among films), against a bar of 15% and 90% for predicting no change", "least_change_taken_as_resolved": "57%"}, "Tauc gap": {"bar": "missed, with an error in a change of 23%, against a bar of 9% and 39% for predicting no change", "least_change_taken_as_resolved": "26%"}, "mean bond length": {"bar": "missed, with an error in a change of 2.7% among films, against a bar of 2% and 22% for predicting no change", "least_change_taken_as_resolved": "4%"}, "mean coordination number": {"bar": "missed, with an error in a change of 13% (15% among films), against a bar of 10% and 69% for predicting no change", "least_change_taken_as_resolved": "17%"}}}, "known_limit": "In the comparison with measurements, five of nine films with much La or Zr had a calculated κ of 1.6 to 1.8 times the measured one, though two of LaLuO₃ had a third too little. So a rise in κ that comes from adding either may not be real.", "atoms_in_the_cell": {"O": 68, "Ti": 4, "Zr": 30}, "density_g_per_cm3": 5.503, "youngs_modulus_gpa": 162.099, "mean_coordination": 6.765, "mean_bond_length_angstrom": 2.132, "formation_energy_ev_per_atom": -3.622, "bulk_modulus_gpa": 151.725, "shear_modulus_gpa": 61.311, "failures": [], "structure_from_the_learned_potential": {"cubic_cell_side_angstrom": 10.75, "positions_angstrom": {"O": [[8.373, 3.224, 6.309], [10.007, 6.43, 6.024], [7.984, 0.803, 9.65], [2.898, 0.047, 0.688], [7.237, 2.574, 4.145], [4.722, 1.306, 5.753], [7.636, 5.314, 1.6], [10.408, 0.837, 9.265], [7.361, 6.717, 3.765], [1.659, 7.096, 7.555], [5.007, 5.945, 3.274], [7.464, 9.178, 1.98], [2.956, 5.142, 9.746], [0.371, 8.273, 3.705], [5.794, 4.314, 5.455], [8.845, 4.696, 3.971], [7.61, 7.566, 0.044], [10.132, 4.132, 0.702], [3.81, 9.313, 7.74], [7.76, 0.486, 5.634], [5.953, 9.726, 9.127], [5.647, 3.331, 7.855], [5.396, 8.526, 3.131], [2.724, 5.748, 4.531], [10.066, 1.215, 6.553], [0.483, 6.376, 0.219], [5.367, 5.998, 0.655], [3.45, 4.764, 7.231], [7.607, 8.971, 6.898], [1.878, 10.513, 8.845], [5.557, 3.525, 2.413], [4.906, 8.672, 0.598], [0.52, 1.523, 0.964], [8.816, 9.179, 9.087], [0.245, 5.609, 2.966], [9.626, 6.304, 8.853], [9.598, 3.175, 8.928], [8.284, 0.393, 3.256], [7.554, 4.937, 9.726], [8.86, 2.531, 2.197], [1.894, 10.697, 5.781], [2.433, 2.262, 7.085], [0.194, 0.174, 3.58], [5.857, 0.505, 0.627], [4.974, 6.863, 6.144], [9.523, 7.407, 1.929], [2.251, 3.43, 1.754], [1.631, 3.008, 9.551], [0.391, 4.16, 7.025], [7.57, 6.003, 7.132], [2.462, 8.358, 5.383], [2.846, 0.305, 3.448], [0.559, 9.149, 1.232], [8.737, 8.778, 4.303], [2.699, 5.936, 1.546], [5.653, 0.368, 3.219], [6.821, 1.121, 7.701], [2.66, 8.38, 10.101], [4.174, 1.295, 9.112], [5.011, 3.496, 10.23], [5.149, 6.886, 8.678], [9.242, 10.67, 0.762], [10.467, 9.226, 7.102], [7.298, 2.675, 0.341], [2.844, 2.828, 4.175], [0.13, 2.828, 3.798], [5.302, 9.22, 5.441], [2.822, 8.572, 2.868]], "Ti": [[3.03, 1.47, 5.499], [9.95, 4.016, 2.692], [1.691, 9.6, 4.163], [6.434, 4.473, 0.271]], "Zr": [[9.096, 6.15, 0.104], [9.135, 4.618, 7.539], [1.779, 9.11, 7.278], [4.327, 10.042, 2.069], [1.795, 5.564, 6.419], [6.107, 1.742, 9.529], [6.526, 7.272, 1.849], [3.916, 10.056, 9.679], [4.159, 7.558, 4.462], [3.508, 3.306, 8.727], [9.362, 2.036, 0.019], [6.747, 4.688, 3.741], [8.635, 0.053, 7.716], [1.467, 4.571, 0.244], [1.526, 1.723, 2.74], [7.488, 9.664, 10.624], [9.583, 9.562, 2.493], [6.932, 9.744, 4.275], [9.172, 1.656, 4.649], [5.659, 5.348, 7.288], [9.17, 7.749, 7.496], [9.425, 6.79, 4.068], [3.897, 6.864, 10.29], [1.12, 7.296, 1.957], [3.49, 4.541, 3.053], [0.514, 2.186, 7.935], [5.617, 8.561, 7.342], [6.821, 1.748, 2.236], [6.444, 2.32, 6.125], [0.917, 10.559, 10.633]]}}, "structure_relaxed_by_dft": {"cubic_cell_side_angstrom": 10.662, "positions_angstrom": {"O": [[8.426, 3.142, 6.148], [10.14, 6.311, 6.013], [7.867, 0.761, 9.721], [2.735, 0.193, 0.863], [7.16, 2.539, 4.068], [4.757, 1.253, 5.696], [7.509, 5.253, 1.458], [10.189, 0.754, 9.141], [7.332, 6.617, 3.69], [1.647, 6.971, 7.785], [5.0, 5.873, 3.237], [7.363, 9.093, 1.966], [2.915, 5.179, 9.606], [0.362, 8.11, 3.814], [5.884, 4.322, 5.492], [8.806, 4.594, 3.903], [7.514, 7.465, 0.031], [10.026, 4.154, 0.634], [3.779, 9.41, 7.73], [7.699, 0.464, 5.593], [5.898, 9.79, 9.097], [5.525, 3.283, 7.773], [5.327, 8.431, 3.1], [2.75, 5.683, 4.436], [10.054, 1.149, 6.472], [0.523, 6.411, 0.238], [5.185, 6.055, 0.577], [3.49, 4.856, 7.104], [7.557, 8.915, 6.912], [1.784, 0.096, 8.729], [5.425, 3.47, 2.404], [4.579, 8.672, 0.53], [0.434, 1.488, 0.892], [8.808, 9.02, 9.06], [0.273, 5.504, 2.956], [9.479, 6.123, 8.838], [9.541, 3.133, 8.804], [8.262, 0.385, 3.202], [6.928, 4.961, 9.258], [8.745, 2.517, 2.073], [1.946, 10.5, 5.842], [2.498, 2.236, 6.942], [0.283, 0.08, 3.579], [5.639, 0.55, 0.656], [5.153, 6.853, 6.128], [9.438, 7.321, 1.962], [2.181, 3.383, 1.686], [1.61, 3.011, 9.434], [0.566, 4.071, 6.92], [7.706, 5.989, 6.899], [2.392, 8.054, 5.554], [2.875, 0.224, 3.565], [0.656, 9.028, 1.361], [8.654, 8.647, 4.321], [2.698, 5.893, 1.488], [5.616, 0.375, 3.214], [6.961, 1.267, 7.683], [2.341, 8.606, 9.802], [4.107, 1.368, 8.983], [4.805, 3.451, 10.2], [5.017, 6.98, 8.619], [9.289, 10.39, 0.717], [10.408, 9.11, 7.081], [7.184, 2.775, 0.247], [2.88, 2.716, 4.042], [0.161, 2.685, 3.659], [5.208, 9.206, 5.396], [2.793, 8.444, 3.0]], "Ti": [[3.064, 1.373, 5.397], [9.912, 3.911, 2.629], [1.668, 9.438, 4.3], [6.194, 4.515, 0.132]], "Zr": [[9.094, 6.15, 0.19], [9.27, 4.528, 7.33], [1.781, 8.96, 7.459], [4.249, 9.977, 2.124], [1.785, 5.673, 6.345], [6.043, 1.759, 9.43], [6.445, 7.164, 1.84], [3.833, 10.184, 9.656], [4.158, 7.418, 4.492], [3.475, 3.387, 8.542], [9.263, 2.074, 10.606], [6.695, 4.629, 3.712], [8.638, 0.034, 7.671], [1.458, 4.556, 0.183], [1.617, 1.569, 2.57], [7.461, 9.552, 10.56], [9.545, 9.449, 2.534], [6.872, 9.674, 4.247], [9.138, 1.638, 4.633], [5.795, 5.355, 7.373], [9.086, 7.628, 7.488], [9.376, 6.68, 4.087], [3.694, 6.969, 10.129], [1.175, 7.193, 2.073], [3.475, 4.442, 2.969], [0.662, 1.986, 7.887], [5.546, 8.61, 7.304], [6.721, 1.76, 2.173], [6.415, 2.326, 6.066], [0.78, 10.359, 10.532]]}}, "run_times": ["melt and quench on the learned potential PET-MAD-S 1.6 (with VASP's single points, to correct its pressure), 6 runs (99 to 102 atoms): 4,304 to 10,746 s each on 4 vCPUs (AMD EPYC, Intel Xeon).", "r²SCAN+rVV10 relaxation in VASP, 6 runs (99 to 102 atoms): 344 to 1,071 s each on 16 vCPUs (AMD EPYC, Intel Xeon).", "r²SCAN response to a field in VASP, 4 runs (99 to 102 atoms): 1,000 to 2,241 s each on 16 vCPUs (AMD EPYC, Intel Xeon).", "r²SCAN+rVV10 force constants in VASP, 4 runs (99 to 102 atoms): 527 to 995 s each on 16 vCPUs (AMD EPYC, Intel Xeon).", "r²SCAN+rVV10 elastic constants in VASP, 6 runs (99 to 102 atoms): 893 to 1,405 s each on 16 vCPUs (AMD EPYC, Intel Xeon).", "HSE06 levels in VASP, 4 runs (99 to 102 atoms): 194 to 320 s each on 16 vCPUs (AMD EPYC, Intel Xeon).", "r²SCAN optical spectrum in VASP, 4 runs (99 to 102 atoms): 689 to 782 s each on 16 vCPUs (AMD EPYC, Intel Xeon)."]}